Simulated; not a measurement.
{"guest": "Sb", "face": "NbSi₂(10-12)", "about": "Sb in place of Si, from the face inwards. That bears on whether it gathers at the face of a growing film of NbSi2, or is buried in it. The face was cut from the crystal with a = 4.81, c = 6.61 Å, with Si outermost.", "method": "Plane-wave PAW DFT in VASP 6.6.1, with its usual datasets at 450 eV. rev-vdW-DF2 made the structures, from the proposals of the learned potential PET-MAD. RPBE, BEEF-vdW and r²SCAN+rVV10 are single points on those, with all lengths scaled to each one's own lattice. The face is an ideal one, in a small cell with no other defect, and energies are electronic unless they say otherwise. The slab is Nb24Si52, 10.2 Å thick with its lowest 24 atoms held, in a cell of 1.02 nm² by 23.9 Å. Its k-mesh is 2×2 shifted for structures and 4×3 shifted for energies, which are extrapolated from a Gaussian smearing of 0.2 eV, and have a dipole correction. The slab's runs have no spin, and each state was tested for a magnet from one start in rev-vdW-DF2. As the clean slab relaxed, an atom moved by 0.39 Å from the ideal cut. Against rev-vdW-DF2's, lengths are +0.5% in RPBE, +0.0% in BEEF-vdW, -0.4% in r²SCAN+rVV10. The guest is counted from SbH3 less 3/2 H2, in the gas, and the atom that it replaces from solid Si, which needn't be in equilibrium with this compound.", "search": "One Si atom was replaced in each of 4 of its planes. At each site, PET-MAD relaxed 32 starts up to 1.5 Å off the site, and DFT the lowest one or two that stayed within 2.4 Å of it and left the other atoms on theirs. Any structure in which whole planes of the film had slid was set aside, even if lower, since these values are for the unfaulted film. The guest may be lower between the atoms, on top of the face, or where a neighbour has filled the site, none of which is sought here, and nor is any barrier.", "known_errors": ["Our check against measurements, mostly quoted ones, had only lone atoms in pure metals, with no halogen and only two on a lattice site. It added the interstitials' zero-point energies. For the deepest H's energy against the enthalpy of solution in the bulk, in 14 cases (H), rev-vdW-DF2 was off by a mean 0.11 eV (24% of their mean size), and by 21% in the changes between them, which met our mark. The first figure is 42% in RPBE, 52% in BEEF-vdW and 23% in r²SCAN+rVV10. For the face's state against the deepest, beside the enthalpy of segregation, in 15 cases (C, S, Si and H), rev-vdW-DF2 was off by a mean 0.29 eV (23% of their mean size), and by 56% in the changes between them, which missed our mark. The first figure is 25% in RPBE, 25% in BEEF-vdW and 30% in r²SCAN+rVV10. Those on a lattice site were off by 0.70 eV (50%) and 0.75 eV (79%), against measurements that we had marked beforehand as weak.", "In random samples, the differences between a case's states and tops moved by a mean 0.01 eV (1% of their mean size) and at most 0.10 eV, in 174 cases, with two more k-points each way in rev-vdW-DF2. Lone atoms' formation energies then moved by a mean 0.01 eV (1% of their mean size) and at most 0.14 eV, in 171 cases. The Bader charges' grid wasn't tested.", "Our DFT code, a second code with its own datasets, differed on the energies between states and tops by a mean 0.02 eV (1% of their mean size) and at most 0.14 eV, in 122 cases, and in r²SCAN+rVV10 by a mean 0.02 eV (1% of their mean size) and at most 0.15 eV, in 122 cases. It didn't repeat the formation energies.", "On lattice sites, a larger slab moved those differences in rev-vdW-DF2 by a mean 0.11 eV (13% of their mean size) and at most 0.53 eV, in 18 cases, and the formation energies by a mean 0.09 eV (5% of their mean size) and at most 0.59 eV, in 20 cases.", "Between the atoms, a larger slab moved those differences in rev-vdW-DF2 by a mean 0.08 eV (4% of their mean size) and at most 0.37 eV, in 9 cases, and the formation energies by a mean 0.05 eV (4% of their mean size) and at most 0.20 eV, in 9 cases.", "With three times the starts, on the same potential, 1 of 119 states and 1 of 15 tops were new or over 0.05 eV lower."], "sites": [{"site_under_the_outermost_atoms_Å": 0.0, "the_guest_lies": "in the site", "formation_energy_eV": {"rev-vdW-DF2": -2.08, "RPBE": -1.57, "BEEF-vdW": -1.94, "r²SCAN+rVV10": -2.06, "range": "0.51 eV, 27% of their mean size", "signs": "agree"}, "energy_over_that_at_4.1_Å_eV": {"rev-vdW-DF2": -1.96, "RPBE": -2.01, "BEEF-vdW": -2.06, "r²SCAN+rVV10": -2.06, "range": "0.10 eV, 5% of their mean size", "signs": "agree"}, "in_rev-vdW-DF2": {"move_off_the_site_Å": 0.44, "height_over_the_clean_face's_outermost_atoms_Å": 0.44, "nearest_neighbours_Å": {"Si": [2.8, 2.84, 3.38], "Nb": [2.86, 2.87, 2.88]}, "bader_charge_e": -0.31, "largest_move_of_a_film_atom_Å": 0.04, "it_and_its_neighbours_Å": "Sb 0.00 0.00 0.44; Si -0.03 2.10 -1.41; Si -1.24 -1.03 -1.90; Nb 2.43 0.95 -0.74; Nb -2.44 0.94 -0.76; Nb 1.19 -2.05 -1.19; Si -1.18 -3.06 -0.40"}}, {"site_under_the_outermost_atoms_Å": 0.4, "the_guest_lies": "in the site", "formation_energy_eV": {"rev-vdW-DF2": -2.17, "RPBE": -1.66, "BEEF-vdW": -2.04, "r²SCAN+rVV10": -2.14, "range": "0.51 eV, 25% of their mean size", "signs": "agree"}, "energy_over_that_at_4.1_Å_eV": {"rev-vdW-DF2": -2.05, "RPBE": -2.1, "BEEF-vdW": -2.16, "r²SCAN+rVV10": -2.14, "range": "0.11 eV, 5% of their mean size", "signs": "agree"}, "in_rev-vdW-DF2": {"move_off_the_site_Å": 0.48, "height_over_the_clean_face's_outermost_atoms_Å": 0.09, "nearest_neighbours_Å": {"Si": [2.8, 2.85, 3.28, 3.36], "Nb": [2.9, 2.93, 2.98]}, "bader_charge_e": -0.29, "largest_move_of_a_film_atom_Å": 0.04, "it_and_its_neighbours_Å": "Sb 0.00 0.00 0.09; Si 1.12 -0.87 -2.32; Si -0.03 2.06 -1.89; Nb -1.27 -2.01 -1.57; Nb 2.40 1.08 -1.20; Nb -2.46 1.09 -1.19; Si 1.18 -2.97 -0.65; Si 1.16 3.15 -0.01"}}, {"site_under_the_outermost_atoms_Å": 1.9, "the_guest_lies": "in the site", "formation_energy_eV": {"rev-vdW-DF2": -0.19, "RPBE": 0.35, "BEEF-vdW": 0.04, "r²SCAN+rVV10": -0.08, "range": "0.54 eV, 327% of their mean size", "signs": "differ"}, "energy_over_that_at_4.1_Å_eV": {"rev-vdW-DF2": -0.08, "RPBE": -0.08, "BEEF-vdW": -0.08, "r²SCAN+rVV10": -0.07, "range": "0.01 eV, of values near zero", "signs": "agree"}, "in_rev-vdW-DF2": {"move_off_the_site_Å": 0.15, "height_over_the_clean_face's_outermost_atoms_Å": -1.76, "nearest_neighbours_Å": {"Nb": [2.66, 2.73, 2.75, 2.79, 3.03], "Si": [2.68, 2.74, 2.83, 2.98, 3.0, 3.2]}, "bader_charge_e": -0.37, "largest_move_of_a_film_atom_Å": 0.47, "it_and_its_neighbours_Å": "Sb 0.00 0.00 -1.76; Nb -1.26 2.08 -0.68; Si 1.25 1.29 0.22; Nb 2.46 -1.01 -1.12; Si -1.23 -1.92 -3.28; Nb -2.48 -1.02 -1.17; Nb 1.21 -0.74 -4.15; Si 0.29 -2.35 -0.20; Si 2.43 1.27 -2.91; Si -2.48 1.28 -2.86; Nb -0.01 2.30 -3.72; Si 1.17 -2.91 -2.40"}}, {"site_under_the_outermost_atoms_Å": 4.1, "the_guest_lies": "in the site", "formation_energy_eV": {"rev-vdW-DF2": -0.12, "RPBE": 0.44, "BEEF-vdW": 0.13, "r²SCAN+rVV10": 0.0, "range": "0.56 eV, 325% of their mean size", "signs": "differ"}, "in_rev-vdW-DF2": {"move_off_the_site_Å": 0.06, "height_over_the_clean_face's_outermost_atoms_Å": -4.07, "nearest_neighbours_Å": {"Nb": [2.7, 2.72, 2.78, 2.81, 2.87], "Si": [2.72, 2.74, 2.8, 2.9, 2.9, 3.24, 3.27]}, "bader_charge_e": -0.32, "largest_move_of_a_film_atom_Å": 0.17, "it_and_its_neighbours_Å": "Sb 0.00 0.00 -4.07; Nb -0.04 0.23 -1.39; Si 0.04 2.58 -3.22; Nb -1.26 -0.89 -6.32; Si 1.24 -1.98 -5.50; Nb 2.41 -1.14 -3.25; Si 2.41 1.07 -4.99; Nb -0.02 2.17 -5.86; Nb -2.49 -1.14 -3.24; Si -0.13 -2.29 -2.30; Si -2.56 1.03 -4.98; Si 2.37 1.33 -2.30; Si 1.18 0.18 -7.12"}}], "run_times": ["rev-vdW-DF2 single points on a crystal at several volumes in VASP, 2 runs (2 to 9 atoms): 395 to 774 s each on 16 vCPUs (AMD EPYC).", "RPBE single points on a crystal at several volumes in VASP, 2 runs (2 to 9 atoms): 23 to 153 s each on 16 vCPUs (AMD EPYC).", "BEEF-vdW single points on a crystal at several volumes in VASP, 2 runs (2 to 9 atoms): 395 to 795 s each on 16 vCPUs (AMD EPYC).", "r²SCAN+rVV10 single points on a crystal at several volumes in VASP, 2 runs (2 to 9 atoms): 367 to 637 s each on 16 vCPUs (AMD EPYC).", "a search with the learned potential PET-MAD, 5 runs (76 atoms): 61 to 89 s each on 16 vCPUs (AMD EPYC).", "rev-vdW-DF2 relaxation of a slab in VASP, with the learned potential PET-MAD choosing the steps, 9 runs (76 atoms): 509 to 1,012 s each on 16 vCPUs (AMD EPYC, Intel Xeon).", "rev-vdW-DF2 single point on a slab in VASP, with Bader's charges by critic2, 5 runs (76 atoms): 550 to 873 s each on 16 vCPUs (AMD EPYC, Intel Xeon).", "RPBE, BEEF-vdW and r²SCAN+rVV10 single points on a slab in VASP, 5 runs (76 atoms): 2,744 to 5,394 s each on 16 vCPUs (AMD EPYC, Intel Xeon).", "rev-vdW-DF2 test for spin in VASP, 5 runs (76 atoms): 849 to 1,229 s each on 16 vCPUs (AMD EPYC, Intel Xeon).", "rev-vdW-DF2 relaxation of a molecule, and its single points in four functionals, in VASP, 2 runs (2 to 4 atoms): 132 to 213 s each on 16 vCPUs (AMD EPYC)."]}